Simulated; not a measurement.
{"formula": "Rb2Y2BiO6", "space_group": "C2/m", "property": "refractive index and optical absorption", "method": {"name": "r²SCAN by independent particles, moved to HSE06's gap, without excitons, local fields, phonons or spin–orbit coupling", "program": "dft", "known_error": "We have no test on magnets, and in our tests on 54 other crystals with direct gaps over 1.2 eV, it missed the refractive index measured below the gap by 3% on average."}, "notes": ["In a magnet one shift for all transitions is crude, and those within an ion's own shell, which colour many such crystals, are missing. If p, d or f levels of Bi form a band edge, spin–orbit coupling mixes them, which can brighten a weak or forbidden transition, though not one that parity forbids.", "The onsets share the error of HSE06's gap. We have no test on such magnets, and in our tests on 44 magnetic insulators of 3d metals HSE06 missed the measured gap by 0.7 eV on average.", "Coordinates of k are in the reciprocal axes of the conventional cell.", "The remaining notes are on the crystal's structure and ground state.", "r²SCAN can choose the wrong magnetic order, or give one to a crystal that really has none."], "caution": "The crystal's structure or ground state is in some doubt; see the notes after the results.", "structure": {"cell": {"a": 5.995, "b": 10.37, "c": 6.915, "beta": 106.33}, "sites": [["Rb", "4g", 0, 0.166, 0], ["Y", "4h", 0, 0.3345, 0.5], ["Bi", "2c", 0, 0, 0.5], ["O", "4i", 0.2709, 0, 0.3303], ["O", "8j", 0.2188, 0.1687, 0.6693]], "relaxed_in": "r²SCAN", "starting_structure": "a calculated one from the Alexandria database"}, "values": {"refractive_index_at_long_wavelengths": 1.95, "electronic_permittivity": 3.81, "refractive_index_at_589_nm": 2.08, "refractive_index_at_589_nm_by_polarisation": {"perpendicular to the ab plane": 1.91, "along a": 2.16, "along b": 2.17}, "birefringence_at_long_wavelengths": 0.191, "birefringence_at_589_nm": 0.264, "abbe_number": null, "onset_of_direct_absorption_at_1_per_μm_eV": 2.62, "onset_above_band_gap_eV": 1.68, "onset_of_direct_absorption_at_10_per_μm_eV": 2.76, "direct_absorption_at_589_nm_per_μm": 0, "efficiency_of_an_ideal_solar_cell_0.5_μm_thick_by_direct_absorption_percent": 2.6}, "ground_state": {"method": "r²SCAN", "program": "dft", "energy_above_hull_meV_per_atom": 97, "magnetic_order": "ferromagnetic", "kind_of_order_is_decided_in_this_method": false}, "notes_on_the_results": {"notes": ["Every transition is moved up by 0.83 eV, which makes the least direct gap 2.56 eV, as in HSE06. The band gap in HSE06 is 0.94 eV, and without a phonon or the flip of a spin nothing is absorbed between the two.", "The transition across r²SCAN's least direct gap, at a point near k = (0.7, 0, −0.22), is forbidden or nearly so: its Kane energy 2|p|²/m is under 0.01 eV. The first transition at that point whose mean Kane energy is 1 eV or more lies 2.76 eV higher.", "The polarisations' onsets lie close together: their spread, from where one reaches 1 per μm to where all do, is 0.03 eV.", "Up to 10 eV, the mean ε₂, smoothed by 0.1 eV, has peaks of 2.3 at 2.9 eV, 3.3 at 5.6 eV, 3.4 at 6.6 eV and 4.1 at 8.3 eV.", "The mean index rises by 0.2346 from 656 to 486 nm, for an Abbe number of 4.6, which doesn't count, since the crystal absorbs at or near those wavelengths.", "Sunlight (AM1.5G) offers 51.5 mA/cm² above the band gap of 0.94 eV, of which a film 500 nm thick on a mirror, with no reflection at its front, absorbs 4.9 by direct transitions. With only the radiative loss of a perfect absorber with that gap, a film's efficiency would be 2.6%.", "The remaining notes are on the crystal's structure and ground state.", "The magnetic order is undecided, since a rougher run with opposed spins, which are slight within the atomic spheres, ended near or below parallel spins and wasn't followed up.", "In r²SCAN, a gap as narrow as this crystal's is often half the real one, or less.", "By the formula's charges, its Bi has a partly filled s shell, so in the real crystal those ions may split into two valences, and have no moments. In our tests the lowest forms of BaBiO₃, SrBiO₃ and BiO₂ had two Bi sites and no moments."]}, "run_times": {"this_property": ["HSE06 single point with band energies (11 atoms, 36 k-points, bands at 7 k-points, spin-polarised): 34 s on 16 vCPUs (Intel Xeon).", "r²SCAN single point with independent-particle optics (11 atoms, 192 k-points, 97 bands, k·p interpolation between the k-points, spin-polarised): 32 s on 16 vCPUs (Intel Xeon).", "r²SCAN single point with independent-particle optics (11 atoms, 192 k-points, 1 k-point for the optics, 28 empty bands, spin-polarised): 40 s on 16 vCPUs (Intel Xeon).", "Together these used 28 vCPU-minutes."]}}